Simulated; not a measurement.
{"formula": "Ni3V2O8", "space_group": "Cmce", "property": "relaxed structure and ground state", "method": {"name": "B3LYP", "program": "dft", "in_general": "The crystal is relaxed with density functional theory in a plane-wave PAW code, using B3LYP, a hybrid functional that was fitted to molecules, with a fifth of exact exchange, with spin. DFT starts from a learned potential's guess (PET-MAD or PET-OMat) where that lies near the starting structure, and from the starting structure too where the guess goes far. A few collinear magnetic orders are tried wherever a moment survives, and the relaxation keeps the starting symmetry unless such an order lowers it. All this is at 0 K, for perfectly ordered crystals, without zero-point energy, spin–orbit coupling, a Hubbard U or long-range dispersion forces. Here r²SCAN relaxes each crystal first and searches its magnetic orders. B3LYP then relaxes it again on a coarser k-mesh, and its energy is corrected to the usual mesh by the change that r²SCAN shows between the two. In HSE06, where we tested it, that leaves an error of about 2 meV per atom in an insulator, and up to 20 in a metal. Where both functionals give a crystal no moments and a gap of over 0.15 eV, and r²SCAN shows that the coarser mesh displaces its structure, that is corrected in the same way.", "caveats": ["Elemental Ni's magnetic order and energy are in doubt, since its d orbitals have several states. In our tests in HSE06, a ferromagnet of lower symmetry lay 0.05 eV per atom below the cubic one that was compared."]}, "notes": ["Elemental Ni's magnetic order and energy are in doubt, since its d orbitals have several states. In our tests in HSE06, a ferromagnet of lower symmetry lay 0.05 eV per atom below the cubic one that was compared."], "values": {"volume_Å3_per_atom": 10.99, "density_g_per_cm3": 4.72, "band_gap_eV": 4.06, "least_direct_gap_eV": 4.2, "magnetic_order": "ferrimagnetic", "net_spin_moment_μB_per_formula_unit": 2.0, "largest_atomic_spin_moment_μB": 1.68}, "structure": {"cell": {"a": 5.993, "b": 11.491, "c": 8.301}, "sites": [["Ni", "4a", 0, 0, 0], ["Ni", "8e", 0.25, 0.1309, 0.25], ["V", "8f", 0, 0.1235, 0.6188], ["O", "8f", 0, -0.001, 0.2451], ["O", "8f", 0, 0.2489, 0.2257], ["O", "16g", 0.2294, 0.1177, 0.4999]], "relaxed_in": "B3LYP", "starting_structure": "a measured one from the Crystallography Open Database", "before_relaxation": {"space_group": "Cmce", "cell": {"a": 5.933, "b": 11.385, "c": 8.239}, "sites": [["Ni", "4a", 0, 0, 0], ["Ni", "8e", 0.25, 0.131, 0.25], ["V", "8f", 0, 0.124, 0.62], ["O", "8f", 0, 0.001, 0.241], ["O", "8f", 0, 0.249, 0.233], ["O", "16g", 0.237, 0.121, 0.495]]}}, "measured": ["Measured at an unlisted temperature: a = 5.933 Å, b = 11.385 Å and c = 8.239 Å (Isasi, Journal of Alloys and Compounds 322, 89, 2001; COD 1526438). The relaxed volume is 2.7% larger. In the measured cell, the relaxed fractional coordinates put every atom within 0.08 Å of its measured place."], "notes_on_the_results": {"notes": ["Relaxed Ni₃V₂O₈: space group Cmce, 26 atoms in the primitive cell, 10.99 Å³ per atom, 4.72 g/cm³", "Neighbours: Ni1 has 6 O (2 at 2.03 and 4 at 2.11 Å) [NiO₆ octahedron, angles 80 to 100°]. Ni2 has 6 O (2 at 2.03, 2 at 2.08 and 2 at 2.13 Å) [NiO₆ octahedron, angles 86 to 96°]. V has 4 O (2 at 1.69, 1 at 1.71 and 1 at 1.80 Å) [VO₄ tetrahedron]. O1 has 1 V at 1.80 Å and 3 Ni (1 at 2.03 and 2 at 2.13 Å). O2 has 1 V at 1.71 Å and 2 Ni at 2.03 Å. O3 has 1 V at 1.69 Å and 2 Ni at 2.08 and 2.11 Å. The shortest Ni–Ni distance is 2.97 Å, Ni–V 3.38 Å and V–V 3.46 Å.", "Formation energy: −2.124 eV per atom, from ferromagnetic fcc Ni (space group Fm-3m), bcc V (space group Im-3m) and O₂ molecules.", "Magnetism: undecided, since the lowest states are too close to rank with confidence. One has opposed spins and no net moment, and the results here are for another, which is ferrimagnetic, with a net moment of 2.00 μB per formula unit (μ₀M = 0.163 T). That doubt is from r²SCAN's search. Spins are opposed in half of the Ni1–Ni2 pairs at 2.97 Å and in all of the Ni2–Ni2 pairs at 3.00 Å. The moments within atomic spheres, whose radii are about 0.4 of each atom's shortest bond and so grow with it, are Ni1 1.68; Ni2 ±1.67; O1 0.04; O3 0.05 and 0.00 μB. r²SCAN searched the magnetic orders from 19 collinear starts, and its best with opposed spins was then relaxed in B3LYP, as were parallel spins. In B3LYP it lies 0.2 meV per Ni below them, which is too little to rank them. The order that can't be ranked against this one has a net moment. In r²SCAN itself, the best order with opposed spins lies 2.0 meV per Ni below parallel spins.", "r²SCAN had relaxed the crystal to 10.53 Å³ per atom.", "Band gap (B3LYP): 4.06 eV, from the top of the valence bands at the zone-boundary point k = (0, 1, 0) in the majority spin to the bottom of the conduction bands at a point near k = (0.01, 0, 0.41) in the other. The least direct gap within one spin is 4.20 eV, at a point near k = (0.01, 0, 0.41). On this structure r²SCAN's gap is 2.19 eV, and its least direct gap within one spin is 2.22 eV. Here k is in the reciprocal axes of the conventional cell."]}, "run_times": {"this_calculation": ["The learned potential PET-OMat, first guess at the structure, which DFT may not use (26 atoms): 10 s on 4 vCPUs (AMD EPYC).", "r²SCAN single point, 20 runs: from 8 s (26 atoms, 24 k-points, light settings) to 1.7 min (26 atoms, 160 k-points, spin-polarised) on 4 vCPUs, summing to 9.3 min.", "r²SCAN single point (52 atoms, 12 k-points, spin-polarised, light settings): 3 s on one H100 GPU.", "r²SCAN single point, 6 runs (spin-polarised): from 3 s (26 atoms, 24 k-points, light settings) to 42 s (26 atoms, 160 k-points) on 16 vCPUs (AMD EPYC), summing to 1.7 min.", "r²SCAN relaxation (26 atoms, 45 k-points, spin-polarised, 6 steps): 68 s on 4 vCPUs (Intel Xeon Platinum 8375C).", "r²SCAN relaxation, 2 runs (26 atoms, 160 k-points, spin-polarised): 36 s (5 steps) and 37 s (4 steps) on 16 vCPUs (AMD EPYC).", "B3LYP single point, 2 runs (26 atoms, 32 k-points, spin-polarised): 56 s to 3.1 min each on 16 vCPUs.", "PBEsol+U single point, 2 runs (26 atoms, 12 k-points, spin-polarised): 14 to 15 s each on 4 vCPUs (Intel Xeon Platinum 8259CL).", "B3LYP single point, 2 runs (26 atoms, 32 k-points, spin-polarised): 6.5 to 9.7 min each on 16 vCPUs.", "B3LYP relaxation, 2 runs (26 atoms, 32 k-points, spin-polarised, 6 steps): 3.8 to 13 min each on 16 vCPUs.", "r²SCAN single point with band energies, 3 runs (26 atoms, 160 k-points, spin-polarised): from 26 s (bands at 15 k-points) to 28 s (bands at 65 k-points) on 16 vCPUs (AMD EPYC), summing to 81 s.", "B3LYP single point with band energies (26 atoms, 24 k-points, bands at 3 k-points, spin-polarised): 94 s on 16 vCPUs (Intel Xeon).", "Together these used 12 vCPU-hours and 3 s of an H100."]}}